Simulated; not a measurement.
{"formula": "Er3AmS6", "space_group": "P2_1/m", "property": "relaxed structure and formation energy", "method": {"name": "r²SCAN", "program": "our DFT code", "known_error": "On compounds of Pa to Cm in our tests, with or without rVV10, it missed over 50 measured formation enthalpies by 0.07 to 0.08 eV per atom and 147 volumes by 2.2% on average."}, "notes": ["DFT took every step of the relaxation. No distortion of lower symmetry was looked for, except any that an order of spins or orbitals brings, so the crystal may be unstable against one.", "The hull is built from a list of measured and predicted phases of these elements, in the same method. Most of those were relaxed by a learned potential and then loosely by DFT, which in a few left the potential's cell as it was.", "The density takes Am's mass number as 243.", "A label such as Er1 counts that element's sites, in the structure's order.", "Our list of phases has no other structure of this formula, so none was compared.", "Nearly all the compounds of Am from which the hull is built are copies of like elements' compounds, so a missing competing phase is likelier than usual.", "Er is calculated as trivalent, with its 4f electrons held in the core, so their moment and levels are left out. Its PAW file is pslibrary's, regenerated with an added f projector that was set by agreement with VASP.", "Holding 4f in the core leaves false steps in formation energy from one lanthanide to the next. The energy above the hull mostly cancels these steps. A frozen 4f shell overstates the lanthanides' contraction. In our r²SCAN tests against measured cells, insulators' volumes were typically 2% too large with Pr or Nd and 1 to 2% too small with Dy to Tm, against 0.5% too large with Y, La or Lu.", "A partly filled 5f shell has several states in r²SCAN, and a calculation can end in one that is up to 0.1 eV per atom above the lowest, with another gap and another ranking of the magnetic orders. In our tests against measurement, r²SCAN bound trivalent americium too weakly, by about 0.8 eV for each Am atom, and tetravalent by 0.4. So it can make americium divalent where it really isn't.", "The moments on americium are the spins alone, without the orbital moment. In trivalent americium, the usual kind, the orbital moment cancels the spin, so americium may really have no moment.", "Americium has no stable isotope, so this crystal is radioactive.", "r²SCAN can choose the wrong magnetic order, or give one to a crystal that really has none."], "caution": "Some of these results are doubtful; see the notes after them.", "structure": {"cell": {"a": 11.005, "b": 3.94, "c": 11.179, "beta": 108.77}, "sites": [["Er", "2e", 0.0613, 0.25, 0.1664], ["Er", "2e", 0.3404, 0.25, 0.9157], ["Er", "2e", 0.8215, 0.25, 0.4968], ["Am", "2e", 0.451, 0.25, 0.3116], ["S", "2e", 0.0224, 0.25, 0.3877], ["S", "2e", 0.1041, 0.25, 0.9388], ["S", "2e", 0.3803, 0.25, 0.5391], ["S", "2e", 0.5815, 0.25, 0.9045], ["S", "2e", 0.6968, 0.25, 0.2487], ["S", "2e", 0.7627, 0.25, 0.7259]], "relaxed_in": "r²SCAN", "before_relaxation": {"source": "a guess, made by putting other elements into another crystal's structure, with its cell estimated from like compounds, by learned potentials and a fit to DFT's volumes", "space_group": "P2_1/m", "cell": {"a": 10.955, "b": 3.933, "c": 11.226, "beta": 108.74}, "sites": [["Er", "2e", 0.0639, 0.25, 0.1674], ["Er", "2e", 0.3403, 0.25, 0.9157], ["Er", "2e", 0.8196, 0.25, 0.4974], ["Am", "2e", 0.4524, 0.25, 0.3107], ["S", "2e", 0.0224, 0.25, 0.3877], ["S", "2e", 0.1032, 0.25, 0.9377], ["S", "2e", 0.3847, 0.25, 0.5391], ["S", "2e", 0.5826, 0.25, 0.9031], ["S", "2e", 0.6933, 0.25, 0.2494], ["S", "2e", 0.7595, 0.25, 0.7257]]}}, "values": {"formation_energy_eV_per_atom": -2.297, "energy_above_hull_meV_per_atom": 10, "band_gap_eV": 0.07, "gap_is_direct": false, "least_direct_gap_eV": 0.16, "density_g_per_cm3": 6.78, "volume_Å3_per_atom": 22.95, "magnetic_order_without_4f_moments": "ferromagnetic", "kind_of_order_is_decided_in_this_method": false, "net_moment_without_4f_moments_μB_per_formula_unit": 6.0, "dimensions_of_bonding": 3, "is_polar": false, "nearest_neighbours_Å": {"Er–S": 2.63, "Am–S": 2.85}, "neighbours": {"Er1 and Er2": "6 S at 2.63 to 2.75 Å [ErS₆ octahedron, angles 84 to 97°]", "Er3": "7 S at 2.66 to 2.90 Å", "Am": "8 S at 2.85 to 3.05 Å", "S1 and S2": "4 Er at 2.64 to 2.85 Å", "S3": "3 Am (2 at 2.85 and 1 at 2.89 Å) and 2 Er at 2.90 Å", "S4": "3 Er (1 at 2.70 and 2 at 2.75 Å) and 2 Am at 3.05 Å", "S5": "3 Er (2 at 2.63 and 1 at 2.67 Å) and 1 Am at 3.01 Å", "S6": "3 Er (2 at 2.75 and 1 at 2.84 Å) and 2 Am at 2.99 Å"}, "shortest_distances_of_other_pairs_Å": {"Er–Am": 3.93, "Er–Er": 3.94, "Am–Am": 3.94}, "lowest_mixture_of_other_formulas": [{"formula": "Er2S3", "space_group": "Ia-3", "share_of_atoms": 0.75, "formation_energy_eV_per_atom": -2.407, "structure_is_by_analogy": true}, {"formula": "Am3S4", "space_group": "I-43d", "share_of_atoms": 0.165, "formation_energy_eV_per_atom": -2.149, "structure_is_by_analogy": true}, {"formula": "Am10S19", "space_group": "P4_2/n", "share_of_atoms": 0.085, "formation_energy_eV_per_atom": -1.735, "structure_is_by_analogy": true}], "energy_above_that_mixture_meV_per_atom": 10}, "notes_on_the_results": {"notes": ["Through its 6 S, Er1 shares edges with 6 Er and 1 Am, and corners with 4 Er (Er–S–Er 120 to 141°) and 2 Am. Through its 6 S, Er2 shares edges with 4 Er and 3 Am, and corners with 5 Er (Er–S–Er 120 to 130°) and 2 Am. Through its 7 S, Er3 shares a face with 1 Am, edges with 6 Er and 2 Am, and corners with 3 Er and 2 Am. Through its 8 S, Am shares faces with 1 Er and 2 Am, edges with 6 Er and 2 Am, and corners with 6 Er.", "The formation energy is relative to hcp Er (taken without spin, though weak 5d moments would lower that metal by about 20 meV per atom in r²SCAN with 4f frozen), distorted double hcp Am (antiferromagnetic in r²SCAN, unlike the real metal) and orthorhombic S₈.", "The Er₂S₃ in the mixture lies 11 meV per atom below a measured form, which is in space group P2_1/m (COD 1526828).", "The relaxed crystal is itself among the listed phases, one built by analogy with a form of CeEr₃S₆.", "The magnetic order is undecided, since the lowest states are too close to rank with confidence.", "The band gap is indirect, from the zone-boundary point k = (0.5, 0, −0.5) to a point near k = (0.5, 0.19, −0.5). At their nearest, the two edges' k-points lie 0.30 Å⁻¹ apart. Both edges of the gap belong to the majority spin. The least direct gap within one spin lies at the zone-boundary point k = (0.5, 0, −0.5). r²SCAN puts the filled 5f levels of americium too high and the empty ones too low, so the real gap may be much wider than r²SCAN's. Here k is in the reciprocal axes of the conventional cell.", "Its bands and formation energy have no values with spin–orbit coupling, since VASP, which has to add it for this crystal, doesn't find our DFT code's gap, or its lack of one."]}, "run_times": {"relaxation_and_ground_state": ["Our DFT code, r²SCAN single point (20 atoms, 24 k-points, spin-polarised): 1.9 min on 4 vCPUs (Intel Xeon).", "Our DFT code, r²SCAN single point, 18 runs (spin-polarised): from 19 s (20 atoms, 96 k-points, light settings) to 3.7 min (80 atoms, 24 k-points, light settings) on 16 vCPUs (AMD EPYC), summing to 18 min.", "Our DFT code, r²SCAN relaxation (20 atoms, 90 k-points, spin-polarised, 8 steps): 2.5 min on 16 vCPUs (AMD EPYC).", "Our DFT code, r²SCAN single point with band energies, 2 runs (20 atoms, 216 k-points, spin-polarised): 54 s (bands at 32 k-points) and 74 s (bands at 110 k-points) on 16 vCPUs (AMD EPYC)."]}}